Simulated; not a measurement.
{"material": "amorphous Ca₀.₉Hf₀.₁O₁.₁ on monolayer WS₂", "family": "amorphous insulators on monolayer channels", "design": {"channel": "WS2", "host": "Ca", "guest": "Hf", "share": 0.1, "nitrogen": 0}, "what": "one periodic stack of partly crystallised Ca₀.₉Hf₀.₁O₁.₁ and monolayer WS₂, with two interfaces", "formula": "Ca52Hf6W12H8O68S24", "method": "A stack is periodic, with one perfect trigonal prismatic sheet of 12 formula units between the two faces of a film of the insulator. The film was melted and quenched alone by the learned potential PET-MAD, with every mass set to 25 u, and four hydrogens on each face, which extra anions balance (two H₂O in an oxide). Restraints kept it within 21 Å, the anions apart, and each hydrogen on an anion near its face. That potential, with D3's dispersion, laid the sheet on the film and set the stack's height. Then r²SCAN+rVV10 relaxed its atoms for up to about eight steps at Γ, and r²SCAN at one other k-point lined up the sheet and the film's middle by the potentials at their atoms. The insulator's edges are medians over 6 cells of the glass alone, which PET-MAD quenched and r²SCAN relaxed. They are from PBE0 with 1/ε∞ of exact exchange, in one snapshot of PET-MAD's zero-point and 300 K vibrations. The sheet is cut from the 2H crystal, as r²SCAN+rVV10 relaxes that. Its edges are the free sheet's in HSE06, each moved as spin–orbit coupling moves r²SCAN's. The code is our DFT code, but for the crystal, the spin–orbit shifts and the glass's ε∞, which are VASP's.", "check_against_measurements": {"summary": "This method failed its check, against 20 barriers for holes by photoemission on MoS₂ and WS₂ of one or more layers. A change of insulator was 1.31 eV off (root mean square), where 0.5 was allowed and predicting no change gives 1.28. The values were 1.0 eV off, and the worst, one each of TiO₂ and ZnO, 2.5 eV. Three changes of channel on silica were 0.95 eV off, against 0.57. Six conduction edges by internal photoemission were from 0.4 eV too low to 1.4 eV too high. These figures are from before hydrogen was tethered to the anions in the melt. The channel's gap, which the barrier for electrons subtracts, is unchecked, as are the density, the permittivity and the bonds.", "properties": {}}, "caveats": ["The barriers rest on the dipoles of the film's faces, which the potential and the assumed amount of hydrogen set, and the standard errors leave that out. The potential feels no long-range field, and nothing keeps a film unpolarised. So a stack's barriers are for the film's middle, between faces whose own can differ by 2 eV. An insulator that is grown on a sheet may meet it quite differently, and its screening of the sheet's gap isn't included.", "A stack has a gap if r²SCAN gives it over 0.3 eV at its one k-point. The others are averaged in, and the mean is unsound if they are the majority.", "By our own rule, a cell is partly crystallised if its cations' strongest Bragg peak is over half a perfect crystal's. Glassy ones have 0.15 to 0.4 of it, and some lie between.", "The hybrid's gaps of these glasses can miss those of real films by about 2 eV either way. Silica's is 9.9 eV against a measured 8.9 (Afanas'ev and Stesmans, 2000).", "The quick quench leaves defects in some films, such as molecules of water, or silicon with under four anions."], "caution": "Some of these results are doubtful; see the notes after them.", "this_stack": {"electron_barrier_ev": 2.843, "hole_barrier_ev": -0.02, "r2scan_gap_at_one_k_point_ev": 0.71}, "mean_of_all_stacks": {"electron_barrier_ev": 2.823, "hole_barrier_ev": 0.002, "percent_with_a_gap": 93.75}, "partly_crystallised": true, "strongest_bragg_peak_of_the_cations": 0.694, "closest_pair_across_without_hydrogen": {"atoms": "S–O", "angstrom": 2.77}, "hydrogens_on_no_anion": 0, "oxygens_with_two_or_more_hydrogens": 0, "quench_ps": 15.3, "structure_from_learned_potential": {"lattice_angstrom": [[10.97, 0.0, 0.0], [-5.485, 9.5, 0.0], [0.0, 0.0, 25.838]], "sites_fractional": [["W", 0.163, 0.6713, 0.0588], ["S", 0.8316, 0.3414, 0.9965], ["S", 0.8324, 0.3405, 0.118], ["W", 0.3328, 0.0089, 0.059], ["S", 0.9993, 0.6742, 0.9979], ["S", 0.9975, 0.6738, 0.1192], ["W", 0.1655, 0.1748, 0.0574], ["S", 0.8319, 0.8386, 0.9976], ["S", 0.832, 0.842, 0.1189], ["W", 0.3329, 0.5075, 0.0577], ["S", 0.9983, 0.173, 0.9961], ["S", 0.9973, 0.1743, 0.1165], ["W", 0.5006, 0.84, 0.0589], ["S", 0.1665, 0.5083, 0.9969], ["S", 0.1651, 0.5047, 0.1182], ["W", 0.4986, 0.3406, 0.0574], ["S", 0.1667, 0.0071, 0.9987], ["S", 0.1647, 0.0089, 0.1184], ["W", 0.665, 0.6741, 0.0586], ["S", 0.3323, 0.3415, 0.9968], ["S", 0.3318, 0.3402, 0.1181], ["W", 0.8309, 0.0063, 0.0572], ["S", 0.4994, 0.6748, 0.998], ["S", 0.4981, 0.6728, 0.1192], ["W", 0.6661, 0.1743, 0.0576], ["S", 0.3309, 0.8395, 0.0007], ["S", 0.3323, 0.8403, 0.1184], ["W", 0.832, 0.507, 0.0579], ["S", 0.498, 0.1724, 0.9973], ["S", 0.5007, 0.1764, 0.1179], ["W", 0.9982, 0.84, 0.0587], ["S", 0.6658, 0.5088, 0.9971], ["S", 0.6647, 0.5064, 0.1182], ["W", 0.9978, 0.3407, 0.0568], ["S", 0.6639, 0.0064, 0.9969], ["S", 0.667, 0.0087, 0.1186], ["Ca", 0.9796, 0.456, 0.697], ["Ca", 0.973, 0.5952, 0.4024], ["O", 0.3559, 0.1919, 0.8832], ["Ca", 0.5145, 0.597, 0.5612], ["O", 0.7257, 0.7958, 0.584], ["Hf", 0.8349, 0.2535, 0.3433], ["Ca", 0.6788, 0.5652, 0.762], ["Ca", 0.595, 0.0411, 0.641], ["O", 0.3482, 0.0268, 0.2241], ["O", 0.7721, 0.8215, 0.2934], ["Ca", 0.0637, 0.6149, 0.5288], ["Ca", 0.9939, 0.068, 0.4162], ["Ca", 0.38, 0.3938, 0.4714], ["O", 0.7786, 0.3685, 0.3897], ["O", 0.4124, 0.1592, 0.3338], ["O", 0.3413, 0.3302, 0.5578], ["Ca", 0.0787, 0.3769, 0.4463], ["O", 0.1013, 0.8496, 0.3879], ["O", 0.3722, 0.5511, 0.6313], ["O", 0.4884, 0.4458, 0.3749], ["O", 0.7458, 0.302, 0.2835], ["O", 0.3087, 0.8482, 0.3013], ["Ca", 0.7933, 0.7215, 0.8805], ["O", 0.4896, 0.1029, 0.7049], ["O", 0.6383, 0.5118, 0.2552], ["O", 0.9147, 0.0554, 0.8274], ["O", 0.9165, 0.6717, 0.8053], ["O", 0.7814, 0.2742, 0.6649], ["Ca", 0.2316, 0.9321, 0.618], ["Ca", 0.2823, 0.6923, 0.6406], ["O", 0.327, 0.489, 0.2837], ["O", 0.1656, 0.7841, 0.6928], ["Ca", 0.1356, 0.7538, 0.8466], ["O", 0.2055, 0.3185, 0.8243], ["O", 0.7582, 0.0089, 0.6986], ["Ca", 0.6273, 0.341, 0.684], ["Ca", 0.2019, 0.7825, 0.2251], ["Ca", 0.163, 0.4804, 0.8672], ["O", 0.6404, 0.1371, 0.5533], ["Hf", 0.4774, 0.7473, 0.8489], ["Ca", 0.2479, 0.6171, 0.3206], ["O", 0.7672, 0.4119, 0.7543], ["Hf", 0.9002, 0.8134, 0.3444], ["Hf", 0.4492, 0.9532, 0.5147], ["O", 0.5847, 0.9733, 0.8076], ["Ca", 0.6338, 0.7761, 0.6642], ["O", 0.8227, 0.6044, 0.3429], ["O", 0.0373, 0.0284, 0.3329], ["Ca", 0.8409, 0.6867, 0.6148], ["Ca", 0.9938, 0.1161, 0.6671], ["O", 0.2839, 0.6644, 0.8055], ["Ca", 0.5187, 0.0565, 0.286], ["Ca", 0.1479, 0.1125, 0.5564], ["O", 0.5532, 0.6625, 0.7951], ["Ca", 0.1313, 0.3886, 0.2383], ["O", 0.2579, 0.4998, 0.5031], ["O", 0.9811, 0.1827, 0.5867], ["O", 0.6703, 0.8369, 0.8818], ["Ca", 0.7245, 0.2489, 0.4638], ["Ca", 0.1071, 0.8754, 0.4833], ["O", 0.9748, 0.993, 0.4987], ["Ca", 0.7918, 0.7724, 0.4916], ["O", 0.0439, 0.8029, 0.5717], ["Ca", 0.1753, 0.4074, 0.5769], ["Ca", 0.3538, 0.5477, 0.7403], ["Ca", 0.7114, 0.1647, 0.7464], ["O", 0.0853, 0.5638, 0.249], ["Ca", 0.6552, 0.9374, 0.401], ["Ca", 0.2639, 0.3052, 0.3382], ["Ca", 0.4414, 0.4232, 0.8549], ["O", 0.0186, 0.2907, 0.3157], ["O", 0.3873, 0.5743, 0.8902], ["Ca", 0.7958, 0.0105, 0.5398], ["O", 0.906, 0.6558, 0.4747], ["O", 0.1021, 0.3417, 0.714], ["O", 0.0933, 0.1615, 0.2278], ["O", 0.3755, 0.8573, 0.8865], ["Ca", 0.6792, 0.5255, 0.4267], ["O", 0.5587, 0.3253, 0.4715], ["Ca", 0.0198, 0.8288, 0.7388], ["Ca", 0.4023, 0.6739, 0.4527], ["O", 0.3234, 0.0531, 0.5283], ["Ca", 0.5161, 0.2722, 0.5514], ["Ca", 0.8685, 0.5399, 0.2599], ["Hf", 0.8321, 0.453, 0.8299], ["O", 0.5853, 0.8823, 0.4948], ["O", 0.9338, 0.3907, 0.5043], ["O", 0.5691, 0.6054, 0.48], ["Hf", 0.0392, 0.2285, 0.7806], ["O", 0.6747, 0.4911, 0.8527], ["O", 0.0593, 0.5161, 0.6128], ["O", 0.0125, 0.7972, 0.2601], ["Ca", 0.6116, 0.3733, 0.3256], ["O", 0.2101, 0.12, 0.6462], ["Ca", 0.549, 0.632, 0.316], ["O", 0.9144, 0.3083, 0.8028], ["Ca", 0.8635, 0.3116, 0.5835], ["O", 0.4952, 0.034, 0.438], ["O", 0.9972, 0.5352, 0.8762], ["Ca", 0.1332, 0.0625, 0.8445], ["Ca", 0.3975, 0.1675, 0.4192], ["Ca", 0.8942, 0.0492, 0.2773], ["O", 0.7997, 0.7406, 0.7034], ["O", 0.7073, 0.0552, 0.3236], ["O", 0.0691, 0.0707, 0.7487], ["Ca", 0.3095, 0.8423, 0.3914], ["O", 0.8031, 0.834, 0.4056], ["O", 0.6899, 0.2477, 0.872], ["Ca", 0.7406, 0.893, 0.772], ["O", 0.4572, 0.3867, 0.7289], ["O", 0.271, 0.7907, 0.4851], ["O", 0.1612, 0.5742, 0.4001], ["O", 0.0318, 0.8635, 0.8925], ["O", 0.2086, 0.2429, 0.423], ["Ca", 0.3827, 0.3618, 0.6432], ["Ca", 0.3018, 0.1398, 0.7292], ["O", 0.2521, 0.9721, 0.7985], ["O", 0.6219, 0.4604, 0.6135], ["O", 0.8548, 0.1676, 0.4174], ["Ca", 0.7589, 0.0697, 0.8754], ["Ca", 0.2094, 0.9934, 0.3019], ["O", 0.407, 0.8851, 0.5929], ["Ca", 0.4562, 0.069, 0.8474], ["Ca", 0.3621, 0.8704, 0.7464], ["O", 0.4501, 0.765, 0.7028], ["O", 0.4606, 0.7501, 0.371], ["H", 0.9514, 0.8237, 0.2426], ["H", 0.3653, 0.0966, 0.1989], ["H", 0.5748, 0.4797, 0.2262], ["H", 0.1176, 0.1327, 0.1966], ["H", 0.3626, 0.1942, 0.9203], ["H", 0.0595, 0.8849, 0.9282], ["H", 0.3672, 0.8497, 0.9238], ["H", 0.6646, 0.284, 0.9016]]}, "structure_after_r2scan": {"lattice_angstrom": [[10.97, 0.0, 0.0], [-5.485, 9.5, 0.0], [0.0, 0.0, 25.838]], "sites_fractional": [["W", 0.1823, 0.7388, 0.0612], ["S", 0.8471, 0.4074, 0.9993], ["S", 0.8496, 0.4068, 0.1217], ["W", 0.3491, 0.0753, 0.0616], ["S", 0.0153, 0.7384, 0.0016], ["S", 0.0147, 0.7393, 0.122], ["W", 0.1821, 0.2411, 0.0605], ["S", 0.8503, 0.907, 0.9999], ["S", 0.8487, 0.9083, 0.1218], ["W", 0.3498, 0.5739, 0.0601], ["S", 0.0159, 0.2412, 0.9988], ["S", 0.0152, 0.243, 0.12], ["W", 0.5171, 0.906, 0.0607], ["S", 0.1839, 0.5752, 0.9991], ["S", 0.1827, 0.5717, 0.1211], ["W", 0.5157, 0.4075, 0.0609], ["S", 0.1816, 0.0732, 0.0005], ["S", 0.1822, 0.0756, 0.1215], ["W", 0.6825, 0.7413, 0.0605], ["S", 0.3495, 0.4067, 0.9997], ["S", 0.3484, 0.4071, 0.1216], ["W", 0.8494, 0.0741, 0.0602], ["S", 0.5158, 0.74, 0.9994], ["S", 0.5157, 0.7396, 0.1217], ["W", 0.6831, 0.2407, 0.0608], ["S", 0.3486, 0.9084, 0.0022], ["S", 0.351, 0.9071, 0.1211], ["W", 0.8475, 0.5724, 0.0611], ["S", 0.5163, 0.2408, 0.0005], ["S", 0.5171, 0.2419, 0.1219], ["W", 0.0154, 0.9072, 0.0615], ["S", 0.6824, 0.5745, 0.9998], ["S", 0.6816, 0.5746, 0.1216], ["W", 0.0151, 0.4085, 0.0594], ["S", 0.6822, 0.0735, 0.9996], ["S", 0.6834, 0.0736, 0.1214], ["Ca", 0.9832, 0.4461, 0.696], ["Ca", 0.9701, 0.5799, 0.4016], ["O", 0.3545, 0.1729, 0.8841], ["Ca", 0.4935, 0.6543, 0.5471], ["O", 0.7235, 0.779, 0.5777], ["Hf", 0.8281, 0.2361, 0.343], ["Ca", 0.6766, 0.5422, 0.7631], ["Ca", 0.6005, 0.0251, 0.6383], ["O", 0.3351, 0.0299, 0.2233], ["O", 0.7732, 0.8016, 0.287], ["Ca", 0.0845, 0.5963, 0.5299], ["Ca", 0.9913, 0.0509, 0.4153], ["Ca", 0.3728, 0.3798, 0.4786], ["O", 0.7711, 0.3524, 0.3877], ["O", 0.4175, 0.1169, 0.338], ["O", 0.3275, 0.2986, 0.5586], ["Ca", 0.0679, 0.3539, 0.4491], ["O", 0.0961, 0.8331, 0.3824], ["O", 0.3945, 0.5499, 0.625], ["O", 0.4762, 0.4182, 0.3687], ["O", 0.7428, 0.284, 0.2811], ["O", 0.3017, 0.8318, 0.2939], ["Ca", 0.789, 0.7253, 0.8689], ["O", 0.4922, 0.078, 0.7053], ["O", 0.6261, 0.4838, 0.252], ["O", 0.8985, 0.0109, 0.8216], ["O", 0.915, 0.6521, 0.8053], ["O", 0.7871, 0.2574, 0.6664], ["Ca", 0.2314, 0.904, 0.6167], ["Ca", 0.2875, 0.6684, 0.6456], ["O", 0.3151, 0.4739, 0.2799], ["O", 0.168, 0.7585, 0.6946], ["Ca", 0.1316, 0.7357, 0.848], ["O", 0.2023, 0.2975, 0.8256], ["O", 0.7523, 0.9886, 0.6933], ["Ca", 0.6295, 0.317, 0.6859], ["Ca", 0.1899, 0.7741, 0.221], ["Ca", 0.1566, 0.4579, 0.8667], ["O", 0.6383, 0.1167, 0.5515], ["Hf", 0.4736, 0.7295, 0.8559], ["Ca", 0.2428, 0.6094, 0.3165], ["O", 0.7658, 0.3879, 0.7585], ["Hf", 0.8984, 0.7977, 0.3417], ["Hf", 0.446, 0.9351, 0.512], ["O", 0.5758, 0.9467, 0.8086], ["Ca", 0.6246, 0.7404, 0.6575], ["O", 0.8162, 0.5887, 0.3409], ["O", 0.0367, 0.0195, 0.3297], ["Ca", 0.8281, 0.6533, 0.6017], ["Ca", 0.9917, 0.0978, 0.6672], ["O", 0.2846, 0.6444, 0.8103], ["Ca", 0.5164, 0.035, 0.2815], ["Ca", 0.1416, 0.0847, 0.5584], ["O", 0.5591, 0.6386, 0.8081], ["Ca", 0.1142, 0.3708, 0.2368], ["O", 0.2514, 0.498, 0.5067], ["O", 0.9797, 0.1648, 0.5868], ["O", 0.6587, 0.8303, 0.8939], ["Ca", 0.7197, 0.2381, 0.4634], ["Ca", 0.0967, 0.8486, 0.4836], ["O", 0.9715, 0.9721, 0.4967], ["Ca", 0.7767, 0.7563, 0.4857], ["O", 0.0457, 0.7727, 0.5702], ["Ca", 0.1804, 0.3862, 0.5796], ["Ca", 0.3524, 0.5169, 0.7482], ["Ca", 0.7149, 0.1471, 0.7454], ["O", 0.075, 0.5513, 0.2402], ["Ca", 0.6486, 0.9212, 0.4006], ["Ca", 0.2428, 0.3031, 0.3415], ["Ca", 0.4437, 0.4104, 0.8609], ["O", 0.0103, 0.2749, 0.313], ["O", 0.3785, 0.5547, 0.8971], ["Ca", 0.7995, 0.0001, 0.5378], ["O", 0.8928, 0.6409, 0.4705], ["O", 0.0943, 0.324, 0.7183], ["O", 0.0522, 0.1413, 0.2133], ["O", 0.3671, 0.8386, 0.89], ["Ca", 0.6671, 0.5077, 0.4234], ["O", 0.5521, 0.3144, 0.4717], ["Ca", 0.0149, 0.8083, 0.7365], ["Ca", 0.3723, 0.6438, 0.4411], ["O", 0.3204, 0.026, 0.5319], ["Ca", 0.5122, 0.2497, 0.5511], ["Ca", 0.8595, 0.5229, 0.2596], ["Hf", 0.8288, 0.4349, 0.8338], ["O", 0.5784, 0.8569, 0.4936], ["O", 0.9283, 0.3781, 0.5048], ["O", 0.5522, 0.5917, 0.4736], ["Hf", 0.0341, 0.202, 0.7819], ["O", 0.6774, 0.4771, 0.8585], ["O", 0.0691, 0.4973, 0.6142], ["O", 0.0064, 0.7855, 0.258], ["Ca", 0.5994, 0.3444, 0.3232], ["O", 0.2072, 0.0916, 0.6459], ["Ca", 0.5443, 0.612, 0.3109], ["O", 0.907, 0.2734, 0.8119], ["Ca", 0.8628, 0.2983, 0.5841], ["O", 0.499, 0.0271, 0.4393], ["O", 0.9968, 0.5182, 0.8791], ["Ca", 0.1367, 0.043, 0.8401], ["Ca", 0.3952, 0.1629, 0.4191], ["Ca", 0.8829, 0.0314, 0.2765], ["O", 0.7861, 0.7197, 0.7063], ["O", 0.7017, 0.0377, 0.3225], ["O", 0.0801, 0.0589, 0.7488], ["Ca", 0.3215, 0.856, 0.3858], ["O", 0.797, 0.8226, 0.4001], ["O", 0.6808, 0.2293, 0.8737], ["Ca", 0.7048, 0.8562, 0.7622], ["O", 0.4596, 0.3714, 0.7276], ["O", 0.2701, 0.7775, 0.4773], ["O", 0.1531, 0.5425, 0.3963], ["O", 0.0261, 0.8527, 0.8921], ["O", 0.2009, 0.2377, 0.4255], ["Ca", 0.4078, 0.3639, 0.6379], ["Ca", 0.3046, 0.1211, 0.7253], ["O", 0.2527, 0.9489, 0.7985], ["O", 0.634, 0.4241, 0.6138], ["O", 0.8518, 0.1523, 0.4165], ["Ca", 0.7604, 0.0578, 0.869], ["Ca", 0.2068, 0.9781, 0.3034], ["O", 0.4101, 0.8465, 0.5903], ["Ca", 0.4526, 0.0479, 0.8467], ["Ca", 0.3644, 0.8471, 0.7479], ["O", 0.46, 0.7313, 0.7114], ["O", 0.4527, 0.7418, 0.3644], ["H", 0.9311, 0.8011, 0.2461], ["H", 0.3554, 0.1128, 0.204], ["H", 0.5587, 0.4481, 0.2244], ["H", 0.1102, 0.099, 0.2117], ["H", 0.3504, 0.165, 0.9213], ["H", 0.0497, 0.8794, 0.9277], ["H", 0.3698, 0.8417, 0.9273], ["H", 0.6431, 0.2694, 0.8979]]}, "definitions": "The barrier for holes is the channel's valence edge less the insulator's, and that for electrons is the insulator's conduction edge less the channel's. By our own rule, the glass's valence edge passes over one filled level for every 20 anions, which in oxides usually puts it 0.2 to 0.7 eV under the highest, and with nitrogen can put it further. Its conduction edge passes over up to as many empty levels that are spread over fewer than ten atoms.", "notes_on_the_results": {"caveats": ["Half or more of this design's stacks partly crystallised, so its mean barriers aren't those of a wholly amorphous insulator."]}, "run_times": ["r²SCAN and HSE06 on the channel in our DFT code, 2 runs (3 to 12 atoms): 22 to 28 s each on 16 vCPUs (AMD EPYC, Intel Xeon).", "melt, quench and vibrations of the glass with PET-MAD, 6 runs (109 atoms): 2,020 to 2,781 s each on 4 vCPUs (AMD EPYC).", "r²SCAN relaxation of the glass in our DFT code, 6 runs (109 atoms): 121 to 894 s each on 16 vCPUs (AMD EPYC).", "levels of the glass in our DFT code, once with HSE06 and twice with dielectric-dependent PBE0, 6 runs (109 atoms): 330 to 530 s each on 16 vCPUs (AMD EPYC).", "melt and quench of the film with PET-MAD, 16 runs (134 atoms): 1,452 to 2,256 s each on 4 vCPUs (AMD EPYC, Intel Xeon).", "relaxation of the sheet on the film with PET-MAD and D3, 16 runs (170 atoms): 357 to 1,421 s each on 4 vCPUs (AMD EPYC, Intel Xeon).", "r²SCAN+rVV10 relaxation of the stack in our DFT code, 16 runs (170 atoms): 91 to 228 s each on 16 vCPUs (AMD EPYC, Intel Xeon)."]}